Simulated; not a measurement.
{"formula": "Y4BiSb2Se", "space_group": "P2/m", "property": "Mössbauer parameters", "of": {"nucleus": "121Sb"}, "method": {"name": "r²SCAN+rVV10", "program": "dft", "known_error": "In our tests its isomer shifts missed 16 measured ones by 0.5 mm/s on average, and its quadrupole couplings missed 83 measured ones of various elements, three of them Sb's, by 10% in the median."}, "notes": ["The parameters are for atoms at rest. Velocities are for the γ ray of 37.13 keV. The coupling is eQVzz, for the ground level's tabulated quadrupole moment Q of −543 mb (Stone, IAEA, INDC(NDS)-0833, 2021). A site's number counts its element's sites in the structure's order.", "The isomer shift is against InSb, from the density at the nucleus by a straight line that is fitted to the measured shifts of 16 sites. In our tests that line put InSb itself at +0.47 mm/s, and not at zero. How well it ranks similar crystals hasn't been tested.", "Spin–orbit coupling is left out, which can move the gradients at and beside Bi and Sb. In our tests it moved some heavy elements' by next to nothing, and Bi's in Bi₂Se₃ by over half."], "caution": "Some of these results are doubtful; see the notes after them.", "structure": {"cell": {"a": 7.484, "b": 4.323, "c": 7.488, "beta": 109.52}, "sites": [["Y", "2m", 0.2486, 0, 0.7448], ["Y", "2n", 0.2516, 0.5, 0.2559], ["Bi", "1a", 0, 0, 0], ["Sb", "1e", 0.5, 0.5, 0], ["Sb", "1g", 0.5, 0, 0.5], ["Se", "1f", 0, 0.5, 0.5]], "relaxed_in": "r²SCAN+rVV10", "starting_structure": "a calculated one from the Alexandria database"}, "values": {"sites": {"Sb1": {"isomer_shift_mm_per_s": 1.62, "quadrupole_coupling_mm_per_s": -0.53, "Vzz_1e21_V_per_m2": 1.21, "asymmetry": 0.23, "Vzz_axis": "at 45° to its shortest bond (to Y)"}, "Sb2": {"isomer_shift_mm_per_s": 1.63, "quadrupole_coupling_mm_per_s": -0.88, "Vzz_1e21_V_per_m2": 2.02, "asymmetry": 0.75, "Vzz_axis": "along a"}}, "mean_isomer_shift_mm_per_s": 1.63}, "ground_state": {"method": "r²SCAN+rVV10", "program": "dft", "energy_above_hull_meV_per_atom": 13, "magnetic_order": "none"}, "notes_on_the_results": {"notes": ["At Sb1, a coarser mesh of k-points changes the quadrupole coupling by 0.03 mm/s.", "By Löwdin's projections, Sb1's valence shell holds 1.52 s and 4.01 p electrons, of which the p orbital along the axis of Vzz holds 1.34 electrons, and the two across it 1.33 each on average; Sb2's valence shell holds 1.50 s and 4.02 p electrons, of which the p orbital along the axis of Vzz holds 1.34 electrons, and the two across it 1.34 each on average. These counts move charge from anions to cations, so they compare only between sites with like neighbours, and to about 0.03 electron. In our tests an imbalance of under 0.2 electron followed the gradient poorly. In a few test crystals an s electron was worth about −19 mm/s of shift, and a p electron +1."]}, "run_times": {"this_property": ["r²SCAN+rVV10 single point with electric field gradients, 2 runs (8 atoms): 19 s (864 k-points) and 33 s (1,760 k-points) on 16 vCPUs (AMD EPYC).", "r²SCAN+rVV10 single point (8 atoms, 384 k-points): 15 s on 16 vCPUs (AMD EPYC).", "Together these used 18 vCPU-minutes."]}}